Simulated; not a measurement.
{"formula": "CoGe2", "space_group": "Pnnm", "property": "optical response and colour of a metal", "method": {"name": "r²SCAN", "program": "dft", "known_error": "In our tests on 21 metals, its reflectance near 633 nm missed the measured one by 4 percentage points in the median, but by 19 to 28 in copper, TiN and AuAl₂, and in an earlier test by 38 in VN."}, "notes": ["The spectrum is that of independent particles, without local fields or spin–orbit coupling. The free electrons' damping isn't calculated, but taken as 0.1 eV. The transitions between bands are smeared by 0.1 eV, and their lifetimes, which would smooth peaks and dips, are left out.", "A reflectance is a flat surface's at normal incidence, and the colour is that of its mirror reflection in daylight. They and ε are means over polarisations. The film is free-standing and has that mean ε, and the sunlight is AM1.5G. The sphere is far smaller than the wavelength, and a value for a range is a mean over photon energy.", "These are the figures of the magnetic order that is given, and can change much with that order. The plasma energy and colour can be far off if the moments are false.", "The lowest plasmon is taken as the first energy at which ε₁ rises through zero with an ε₂ under 2, or under 5 if that zero is sharp. The strongest peak of energy loss can lie far higher. Over 8 eV ε₁ often grazes zero, so the plasmon can be many eV wide, and another zero could have counted. Its energy hasn't been tested against measurement.", "The remaining notes are on the crystal's structure and ground state.", "r²SCAN puts the magnetic metals Cr, Fe and Co too low in energy beside many of their compounds, so one that has been made can seem unstable, most of all where that element is among its competing phases.", "r²SCAN can give a metal moments that are too large, or that the real one lacks, and can choose the wrong order."], "caution": "The crystal's structure or ground state is in some doubt; see the notes after the results.", "structure": {"cell": {"a": 5.366, "b": 5.843, "c": 2.952}, "sites": [["Co", "2a", 0, 0, 0], ["Ge", "4g", 0.3894, 0.1997, 0]], "relaxed_in": "r²SCAN", "starting_structure": "a calculated one from the Alexandria database"}, "values": {"unscreened_plasma_energy_of_free_electrons_eV": 4.68, "least_unscreened_plasma_energy_over_polarisations_eV": 3.6, "polarisation_of_plasmon_and_onset": "along a", "lowest_plasmon_eV": 18.05, "interband_onset_eV": null, "reflectance_percent": {"450 nm": 53, "550 nm": 52, "633 nm": 50, "650 nm": 49}, "permittivity_at_633_nm": {"ε1": 13, "ε2": 19}, "interband_ε2": {"0.5 eV": 11, "0.75 eV": 10, "1 eV": 13, "1.25 eV": 18, "1.5 eV": 22, "2 eV": 19, "3 eV": 23, "5 eV": 12}, "colour_CIELAB": {"L*": 77, "a*": -1, "b*": -1, "C*": 1}, "sunlight_absorbed_by_an_opaque_piece_percent": 48, "daylight_through_a_10_nm_film_percent": 20, "width_of_hyperbolic_range_eV": 0.0, "absorption_of_a_small_sphere_in_water_um2_per_um3": {"400 to 700 nm": 7.5, "700 to 1350 nm": 4.0}, "mean_interband_ε2_from_800_to_2500_nm": 15}, "ground_state": {"method": "r²SCAN", "program": "dft", "energy_above_hull_meV_per_atom": 144, "magnetic_order": "ferromagnetic"}, "notes_on_the_results": {"notes": ["The free electrons' plasma energy is 4.68 eV (5.9 along a, 3.6 along b and 4.3 along c). The plasmon is given for light polarised along a, where the crystal conducts best. That polarisation's ε₁ first rises through zero at 0.96 eV, but with an ε₂ of 26 that is too damped to count as a plasmon. The lowest zero that is sharp, or has little loss, is the plasmon at 18.05 eV.", "Up to 8 eV, the mean ε₂ of the transitions between bands has local peaks of 22 at 1.5 eV and 28 at 3.4 eV. For light polarised along a, the ε₂ of the transitions between bands is already over 1 at 0.3 eV, the lowest energy that is looked at, so no onset is given. A clear window, in which it stays under 1 just above the plasmon, is looked for only where the plasmon lies under 5 eV.", "At 633 nm, by axis, ε is 2.0 + 28i along a, 20 + 16i along b and 18 + 13i along c. Depending on the polarisation, it reflects 58% along a, 48% along b and 44% along c, a contrast of 14 points.", "Between 0.5 and 5 eV, a small sphere of it in water absorbs with its most prominent peak at 0.88 eV, where its cross-section for each volume is 5.5 μm² per μm³ and ε is −2.0 + 8.9i for the polarisation that absorbs most. By 5 eV that cross-section has risen further, to 35. The sphere's plasmon needs ε₁ near −3.5 and a small ε₂.", "From 2.54 eV to 3.82 eV, ε₁ is negative for one polarisation and positive for another, and that is the widest of several such stretches. But to count as hyperbolic it has to be larger in size than ε₂ in both, and no such range is 0.05 eV wide. Within that stretch it comes nearest at 3.58 eV, where ε is −3.1 + 21i along a, 0.96 + 30i along b and 4.8 + 31i along c.", "The remaining notes are on the crystal's structure and ground state.", "Another structure of this formula, one from the Materials Project in space group Cmce, lies 84 meV per atom below the crystal."]}, "run_times": {"this_property": ["r²SCAN single point with independent-particle optics (6 atoms, 1,008 k-points, 504-point k-mesh for the optics, 87 bands, k·p interpolation between the k-points, spin-polarised): 93 s on 4 vCPUs (AMD EPYC)."]}}